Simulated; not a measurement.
{"formula": "RhPt3Sn", "space_group": "Cmcm", "property": "Bader charges", "method": {"name": "r²SCAN, with Bader's analysis of the density", "program": "our DFT code", "known_error": "In our tests on over 100 crystals, our DFT code's and VASP's mean charges of an element differed by 0.01 e in the median, and by about 0.3 e at most, in perchlorates, where our DFT code's match a calculation with all the electrons."}, "notes": ["Sites are numbered by element in the order of the structure's list, and are given only where an element's atoms differ by 0.05 e or more.", "A Bader charge is not an oxidation state: in a salt it's usually smaller, and in an alloy it also counts how the atoms share the space.", "Our own script averages the atoms' charges, and gives any maximum of the density on a bond between two like atoms of a non-metal or metalloid to those atoms.", "Electrons between the atoms, as in an electride, count as an atom's unless the density has a maximum there.", "The values leave out spin–orbit coupling.", "The remaining notes are on the crystal's structure and ground state.", "The magnetic orders were compared without spin–orbit coupling, which is strong on Rh, and can change which is lowest."], "caution": "The crystal's structure or ground state is in some doubt; see the notes after the results.", "structure": {"cell": {"a": 3.993, "b": 19.868, "c": 3.98}, "sites": [["Rh", "4c", 0, 0.1506, 0.25], ["Pt", "4c", 0, 0.5518, 0.25], ["Pt", "4c", 0, 0.7494, 0.25], ["Pt", "4c", 0, 0.9507, 0.25], ["Sn", "4c", 0, 0.3517, 0.25]], "relaxed_in": "r²SCAN", "starting_structure": "a calculated one from the Alexandria database"}, "values": {"mean_charges_e": {"Rh": -0.09, "Pt": -0.35, "Sn": 1.16}, "charges_of_unlike_sites_e": {"Pt1": -0.3, "Pt2": -0.49, "Pt3": -0.27}, "mean_basin_volumes_Å3": {"Rh": 14.9, "Pt": 16.8, "Sn": 13.5}}, "ground_state": {"method": "r²SCAN", "program": "our DFT code", "energy_above_hull_meV_per_atom": 70, "magnetic_order": "ferromagnetic"}, "notes_on_the_results": {"notes": ["The remaining notes are on the crystal's structure and ground state.", "DFT often gives a metal weak moments that the real one lacks, so this one's may not be real.", "Spin–orbit coupling takes the ground state's largest spin moment from 0.36 to 0.23 μB."]}, "run_times": {"this_property": ["Our DFT code, r²SCAN single point with Bader charges (10 atoms, 560 k-points, spin-polarised): 59 s on 16 vCPUs (Intel Xeon)."]}}